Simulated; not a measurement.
{"formula": "C16H12N2O8", "space_group": "P-1", "property": "point defect", "of": {"defect": "F on O's site", "site": ["O", "2i", 0.3112, 0.172, 0.7237]}, "method": {"name": "r²SCAN+rVV10 supercell at one k-point, searched from several starting structures in PBEsol, corrected for its size, and set against HSE06's band edges", "program": "VASP 6.6.1, with our DFT code for the band edges and the permittivity, and pydefect 0.10.1 for the correction"}, "notes": ["Charges from +1 to −1 were calculated, in a supercell of 152 atoms whose images lie 10.2 Å apart. There, at one mean-value k-point, away from Γ, VASP relaxed twelve defect structures with PBEsol, and then, with r²SCAN+rVV10, the best at each charge that the defect held. A relaxation stops, often at its first step in the second functional, once it is predicted to gain under 4 meV more in the first or 8 meV in the second, and that gain is counted. One that runs out of steps may have up to 50 meV left. The size correction (after Kumagai and Oba) uses a static permittivity of 2.9 to 4.4 by axis. Of three sites it is on the one that is lowest at a charge of +1, by 0.16 and 0.57 eV in PBEsol. Its other charges were started only there, and on another site its levels may differ. Of the eight sites that O has, only three were calculated.", "The remaining notes are on the crystal's structure and ground state.", "In a crystal of molecules, the gap in r²SCAN+rVV10 was typically 35 to 45% narrower than by G₀W₀ in our tests."], "caution": "Some of these results are doubtful; see the notes after them.", "structure": {"cell": {"a": 8.009, "b": 9.905, "c": 10.643, "alpha": 109.5, "beta": 95.32, "gamma": 111.68}, "sites": [["C", "2i", 0.0116, 0.2828, 0.444], ["C", "2i", 0.0396, 0.1712, 0.6302], ["C", "2i", 0.0665, 0.7506, 0.7943], ["C", "2i", 0.0426, 0.8982, 0.2849], ["C", "2i", 0.0543, 0.7821, 0.4536], ["C", "2i", 0.1078, 0.7974, 0.6879], ["C", "2i", 0.0997, 0.3767, 0.2259], ["C", "2i", 0.139, 0.4185, 0.1068], ["C", "2i", 0.1739, 0.4163, 0.4631], ["C", "2i", 0.2208, 0.4602, 0.3558], ["C", "2i", 0.2228, 0.922, 0.2784], ["C", "2i", 0.2365, 0.8097, 0.4455], ["C", "2i", 0.3068, 0.1416, 0.0555], ["C", "2i", 0.3188, 0.875, 0.3579], ["C", "2i", 0.3169, 0.9986, 0.1908], ["C", "2i", 0.343, 0.5871, 0.0243], ["H", "2i", 0.0346, 0.0654, 0.7749], ["H", "2i", 0.1632, 0.8132, 0.8945], ["H", "2i", 0.2358, 0.8995, 0.7074], ["H", "2i", 0.198, 0.155, -0.0012], ["H", "2i", 0.2393, 0.6222, 0.9903], ["H", "2i", 0.3157, 0.7778, 0.5093], ["H", "2i", 0.3504, 0.5604, 0.3751], ["H", "2i", 0.3689, 0.0774, 0.9861], ["H", "2i", 0.343, 0.4882, 0.9393], ["H", "2i", 0.4144, 0.2565, 0.1268], ["H", "2i", 0.4579, 0.8895, 0.3511], ["H", "2i", 0.4789, 0.686, 0.0662], ["O", "2i", 0.0338, 0.3457, 0.993], ["O", "2i", 0.2169, 0.0548, 0.1336], ["O", "2i", 0.2496, 0.5005, 0.6999], ["O", "2i", 0.3112, 0.172, 0.7237], ["O", "2i", 0.2967, 0.2162, 0.5384], ["O", "2i", 0.3016, 0.5416, 0.1375], ["O", "2i", 0.4467, 0.6262, 0.6071], ["O", "2i", 0.4685, 0.0099, 0.1737], ["N", "2i", 0.2288, 0.1885, 0.6306], ["N", "2i", 0.2994, 0.5207, 0.5994]], "relaxed_in": "r²SCAN+rVV10", "starting_structure": "a measured one from the Crystallography Open Database"}, "values": {"host_band_gap_eV": 3.24, "stable_charges": [1, 0, -1], "transition_levels": [{"charges": "+1/0", "above_valence_band_eV": 0.85, "below_conduction_band_eV": 2.4}, {"charges": "0/-1", "above_valence_band_eV": 2.83, "below_conduction_band_eV": 0.41}], "formation_energy_with_fermi_level_at_valence_band_top_eV": {"+1": 0.25, "0": 1.1, "-1": 3.92}, "formation_energy_with_fermi_level_in_mid_gap_eV": 1.1, "growth_for_these_energies": {"chemical_potentials_from_elements_at_0_K_eV": {"F": -3.05, "O": -2.08}, "in_equilibrium_with": ["the phases into which the crystal would decompose, in its place", "elemental C", "solid CO₂ from the Materials Project", "solid H₂O from the Materials Project", "solid NH₄HCO₃ from the Materials Project", "solid (H₃O)F from the Materials Project"]}, "unpaired_electrons": {"+1": 0, "0": 1, "-1": 0}, "capture_of_a_carrier": {"charge_before": 1, "captures": "electron", "zero_phonon_line_eV": 2.4, "relaxation_energy_eV": 0.25, "mean_phonon_energy_meV": 121, "huang_rhys_factor": null, "classical_barrier_to_nonradiative_capture_eV": 4.57, "emission_peak_if_radiative_eV": 2.14, "emission_width_at_300_K_eV": 0.42}}, "ground_state": {"method": "r²SCAN+rVV10", "program": "our DFT code", "energy_above_hull_meV_per_atom": 406, "magnetic_order": "none"}, "notes_on_the_results": {"notes": ["Aligned by the mean electrostatic potential, HSE06's valence-band top lies 0.36 eV below r²SCAN+rVV10's, and its conduction-band bottom 0.43 eV above r²SCAN+rVV10's, whose gap is 2.45 eV with the supercell's settings. Unless it is said below, a deep level stays put while those edges move, so its depth changes by that edge's shift.", "At a charge of +1, it has 1 N at 1.45 Å, where O had 1 N at 1.23 Å. At a charge of 0, with one unpaired electron and 49% of the atoms' spin on one N and one O, it has 1 N at 1.49 Å, where O had 1 N at 1.23 Å. At a charge of −1, it has 1 N at 1.87 Å and 4 H at 1.97 to 2.14 Å, where O had 1 N at 1.23 Å and 2 H at 2.29 Å, and lies 0.5 Å off the site.", "By these energies the crystal can't form from H₂, N₂ and O₂ at 1000 K and 1 bar (−0.71 eV for H, −1.03 eV for N and −1.10 eV for O), so, of the growths that its competing phases allow, the one that needs the least of those gases is taken, whether or not it is the best. These energies put the crystal 406 meV per atom above its competing phases of other formulas, so it is taken as level with them, which narrows the chemical potentials' range or fixes them.", "At a charge of +1 the defect can capture an electron from the conduction-band bottom, which frees 2.40 eV. The atoms then move, by 1.6 amu^½ Å in mass-weighted distance, and give 0.25 eV to phonons, so the emission peaks at 2.14 eV. Of that relaxation, 0.07 eV is the correction for the cell's size, mostly for the ions' polarisation beyond it. The motion and its forces are only those within the cell. By the forces that set off that motion, the phonons' mean energy is 121 meV, and so the Huang–Rhys factor is 2.1. That makes the band 0.41 eV wide at half its height in the cold, and 0.42 eV at 300 K. The two states' parabolas cross 4.6 eV up, which is the classical barrier to capture without light. Any error in HSE06's gap passes into these energies. Stiff modes rule the phonons' mean energy, and far softer ones the atoms' motion, so that Huang–Rhys factor can't be trusted. The electron is taken from its band's edge, though by this method it first traps itself in this crystal, by perhaps 0.18 eV, which would lower the zero-phonon line by as much. In our tests in GaN, this method's emission peaks were 0.15 to 0.9 eV too low.", "No growth is in equilibrium with so unstable a crystal. Its own atoms' chemical potentials are on average 0.41 eV higher than those that are used, and one element's may be many times that, which would shift the formation energies, but not the levels.", "The level (0/−1) lies inside r²SCAN's own conduction band, and would leave the gap if it moved with that edge to HSE06's. Only the nearest neighbours are listed, so longer bonds may be left out. HSE06 often makes so wide a gap too narrow, by a few tenths of an eV or, in the widest, by over 2 eV, so levels may lie further from one edge or both than is given, and one just inside the true gap may be missed. The edges' error also passes into the formation energies of charged states, and of those with a shallow or localised carrier.", "The remaining notes are on the crystal's structure and ground state.", "Its volume ends 5% smaller than in the measured structure from which it began. The calculation leaves out thermal and zero-point expansion."], "on_the_method": {"known_error": "Twenty donors' levels were 0.15 eV from measured ones on average, but the seven deeper than 0.1 eV were 0.4 off and the worst 1.4; formation energies were 0.5 eV off for Schottky and Frenkel pairs, nearly all in halides, and a like calculation of neutral oxygen vacancies was 0.8 eV off."}}, "run_times": {"this_property": ["Our DFT code, r²SCAN single point, 2 runs (76 atoms): 18 s (18 k-points) and 54 s (60 k-points) on 16 vCPUs (Intel Xeon).", "Our DFT code, r²SCAN single point with band energies, 3 runs (76 atoms): from 26 s (36 k-points, bands at 4 k-points) to 76 s (18 k-points, bands at 70 k-points) on 16 vCPUs (Intel Xeon), summing to 2.5 min.", "Our DFT code, HSE06 single point with band energies (76 atoms, 12 k-points, bands at 4 k-points): 7.5 min on 32 vCPUs (Intel Xeon).", "Our DFT code, r²SCAN DFPT Γ-point phonons, permittivity and Born charges with their ground state (76 atoms, 36 k-points, further k-points of its own for the field's response): 13 min on 16 vCPUs (Intel Xeon).", "pydefect, finite-size charge corrections, 12 runs: 2 to 3 s each on 4 vCPUs, summing to 28 s.", "Its runs, timed or not, include those on the perfect crystal, and any on an element, but not those behind its hull of competing phases."]}}